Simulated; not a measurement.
{"step": "N2O* → N2* + O*", "covered_by": "O*, 12 in the cell, or 10.7 a nm²", "face": "Mo(110)", "about": "Part of a network of reactions for the thermal atomic layer deposition of Mo on itself. The slab was cut from the crystal at rev-vdW-DF2's lattice (a = 3.149 Å), and is 6.7 Å thick, with its lowest 50% of atoms held. In rev-vdW-DF2's tests of this slab with Cl, CO and an adatom, a finer k-mesh than the energies' moved an energy of adsorption by up to 0.03 eV (1.5%), a wider cell (where the site was the same) by 0.02 eV (0.8%), and more held layers by 0.02 eV (0.9%), where the percentages are of those energies' mean size. ", "method": "Plane-wave PAW DFT in our DFT code. rev-vdW-DF2 made the structures and vibrations, from starts that learned potentials proposed, and r²SCAN+rVV10, optB88-vdW and RPBE are single points on those structures. optB88-vdW is close kin to rev-vdW-DF2, so their agreement shows little. RPBE has no dispersion, so it binds large fragments too weakly, to the slab and to each other. A star marks what is adsorbed. Energies are electronic, with no zero-point energy unless they say so. PET-MAD ran with D3 dispersion. The slab is Mo64, with its lowest 32 atoms held, in a cell of 1.12 nm² by 22.5 Å, with a dipole correction. Its k-mesh is 2×2 shifted for structures and 3×3 for energies, which are extrapolated from a Gaussian smearing of 0.2 eV. Each energy had a search for lower electronic states. rev-vdW-DF2's also tested for a magnet, and the other methods have spin only where it found one. In a bond or a structure the slab's atoms are marked (s) and the layer's (l), and z is from the slab's highest atom under the layer alone. Atoms count as bonded within 1.22 times the sum of their covalent radii plus 0.1 Å, and hollows of different stacking aren't told apart. Wavenumbers are with the slab held still, so by the reduced mass the stretch of a bond to one of its atoms is too low, by up to about half where that atom is much the lighter. The layer is held still too, so the stretch of a heavy atom's bond to one of its light atoms can be several times too low. The layer's copies are spectators, and whatever the equation names is added to them. Every structure has that same count, which stay whole on the slab but are arranged anew, and its energy is taken against the layer alone, as its own search arranged it, which needn't be the lowest way. What is added can squeeze the spectators into the rest of a small cell, which can cost more than on a wide face at this coverage. Only a metal atom that is added, bare or in a complex, may bond to spectators, and not if one of its ligands is their like. Any other bond to one counts as another species, and so as another step. Whether such a layer would form, or last at a process's temperature, isn't tested here. Each reactant and product is at its lowest found, in a cell of its own with the whole layer. But N2O* was sought by landing the free molecule, so a lower form may lie behind a barrier. A path may pass through such a form, and the values still count from the given one.", "the_layer_alone_in_rev-vdW-DF2": {"copies_by_their_bonds": {"O to 3 Mo": 11, "O to 4 Mo": 1}}, "search": "The learned potential PET-MAD began 18 scans and 40 guesses with the bonds half made, tried tops in 80 further arrangements of the spectators, and refined the lowest. DFT tried 3 of its lowest paths, and a lower one may exist. Moves between sites, of the spectators too, are taken to be faster than the step.", "known_errors": ["Against 15 barriers of small molecules on Ru, Rh, Ir and NiAl, derived from measurements (three are those of functionals that match molecular beams, one of them RPBE), the mean absolute error was 0.41 eV (46% of the mean size) in rev-vdW-DF2, 0.50 (55%) in r²SCAN+rVV10, 0.35 (39%) in optB88-vdW and 0.16 (18%) in RPBE. On average rev-vdW-DF2 put the 7 from the gas 0.56 eV (77%) too low, the 5 splittings on the surface 0.29 eV (31%) too low and the 3 recombinations 0.28 eV (22%) too high. In rev-vdW-DF2, 29 differences between them of over 0.2 eV (0.87 on average) were 58% off, and 86% had the right sign. So rev-vdW-DF2 missed our pass mark (0.2 eV and 25%, with differences under 50% off and 85% right in sign). RPBE met it. Trends between faces are barely tested. No measured case had a halogen, a precursor or a large ligand, or was on Mo or a silicide.", "That check is of clean faces. Among spectators only two values were checked, water's binding among O on Ru and CO's barrier to burning among O on Rh (with 0.44 of a layer, against the measured 0.5), and the mean absolute error was 0.18 eV (20% of the mean size) in rev-vdW-DF2, 0.33 (37%) in r²SCAN+rVV10, 0.18 (21%) in optB88-vdW and 0.27 (30%) in RPBE. These are too few for a pass.", "A lower arrangement may exist. A fragment that is no step's reactant has seldom had such a start.", "Of 161 random states and tops on covered faces, a search twice as long from another seed found one lower by over 0.1 eV for 29 (18%), by 1.12 eV at most, and only a higher one for 25. It found one for 1 of the 2 that had none.", "In 14 random cases with no spin in the narrower cells, VASP's r²SCAN+rVV10 gave the saddles' heights over their two ends within 0.008 eV of this program's on average (1.0% of their mean size), and 0.04 eV at worst."], "outcome": "The top is a saddle that was converged on DFT's forces, with a negative curvature along its mode. DFT relaxations from its two sides gave the structures before and after it. Those could stop at 0.05 eV/Å, so either may be a shelf and no true minimum.", "top_above_the_reactants_eV": {"covered": {"rev-vdW-DF2": 0.11, "r²SCAN+rVV10": 0.16, "optB88-vdW": 0.09, "RPBE": 0.13, "range": "0.07 eV, 57% of their mean size (0.07 eV without RPBE)"}}, "top_above_the_free_molecule_eV": {"covered": {"r²SCAN+rVV10": -1.78, "optB88-vdW": -1.52, "RPBE": -0.38, "signs": "agree"}}, "top_above_the_products_eV": {"covered": {"rev-vdW-DF2": 3.13, "r²SCAN+rVV10": 3.27, "optB88-vdW": 3.26, "RPBE": 3.53, "range": "0.40 eV, 12% of their mean size (0.14 eV without RPBE)"}}, "reaction_energy_eV": {"covered": {"rev-vdW-DF2": -3.02, "r²SCAN+rVV10": -3.12, "optB88-vdW": -3.17, "RPBE": -3.4, "range": "0.38 eV, 12% of their mean size (0.15 eV without RPBE)", "signs": "agree"}}, "entrance": "PET-MAD pressed the molecule through the layer onto the slab and lifted it off in several ways, and DFT relaxed only the highest point of the lowest one or two, with the height of its centre held and springs that keep its bonds from stretching far, which can raise it. A point whose layer then moved by over 0.8 Å is passed over, so the easiest way in may be lower. It lay 2.9 Å from the slab, and at -0.28 eV against the free molecule in rev-vdW-DF2. So no clear barrier over the gas was seen, but the potential may hide one further in. The layer moved by up to 0.3 Å in that relaxation, so a point further in may lie higher.", "rates": {"about": "By transition-state theory, at kT/h over the highest in free energy of the top and the two sides, with no tunnelling, diffusion or count of equivalent paths. Where two fragments meet, a constant is per site, and is to be multiplied by both coverages. The adsorbate's atoms vibrate harmonically on a rigid slab, with imaginary modes and those under 50 cm⁻¹ raised to that, which understates the entropy of what is loosely bound. They leave out the layer's own vibrations and the entropy of its arrangements.", "°C": [200, 300, 400], "forward": {"rev-vdW-DF2_zero_point_change_to_the_top_eV": -0.04, "rev-vdW-DF2_prefactor_over_the_top_at_300_°C_per_s": "8.7e+12", "log10_rate_constant_per_s": {"rev-vdW-DF2": [12.1, 12.3, 12.4], "r²SCAN+rVV10": [11.6, 11.9, 12.1], "optB88-vdW": [12.3, 12.5, 12.6], "RPBE": [11.9, 12.1, 12.3], "range": [0.7, 0.6, 0.5], "range_without_RPBE": [0.7, 0.6, 0.5]}}, "backward": {"rev-vdW-DF2_zero_point_change_to_the_top_eV": -0.03, "rev-vdW-DF2_prefactor_over_the_top_at_300_°C_per_s": "4.0e+11", "log10_rate_constant_per_s": {"rev-vdW-DF2": [-21.5, -15.7, -11.7], "r²SCAN+rVV10": [-23.0, -16.9, -12.7], "optB88-vdW": [-22.8, -16.9, -12.6], "RPBE": [-25.7, -19.2, -14.6], "range": [4.2, 3.5, 2.9], "range_without_RPBE": [1.5, 1.2, 1.0]}}, "from_the_gas": {"about": "Of an ideal gas that is trapped at every collision, and then either leaves or takes this step, on 15 sites a nm². It assumes a free way to where the path begins, which may be a ready hole in the layer, so the real chance may be orders of magnitude lower.", "collisions_per_site_and_s_at_10_Pa": [12000.0, 11000.0, 10000.0], "log10_chance_per_collision_if_the_way_in_is_free": {"rev-vdW-DF2": [0.0, 0.0, 0.0], "r²SCAN+rVV10": [0.0, 0.0, 0.0], "optB88-vdW": [0.0, 0.0, 0.0], "RPBE": [-0.3, -0.7, -1.1], "range": [0.3, 0.7, 1.1], "range_without_RPBE": [0.0, 0.0, 0.0]}}}, "in_rev-vdW-DF2": {"apart": {"N2O*": "N to 3 Mo; N to 2 Mo; O to 1 Mo", "N2*": "N to 1 Mo", "O*": "O to 3 Mo"}, "along_the_path": {"before": {"eV_against_the_top_on_the_structures_mesh": -0.11, "parting_N2–O3_Å": 1.41, "bonded": "N to 3 Mo; N to 2 Mo; O to 1 Mo"}, "top": {"eV_against_the_top_on_the_structures_mesh": 0.0, "parting_N2–O3_Å": 1.67, "bonded": "N to 3 Mo; N to 2 Mo; O to 1 Mo"}, "after": {"eV_against_the_top_on_the_structures_mesh": -2.74, "parting_N2–O3_Å": 3.13, "bonded": "N to 3 Mo (×2); O to 3 Mo"}}, "at_the_top": {"bonds_to_the_slab_Å": {"N1–Mo(s)": [2.02, 2.09, 2.33], "N2–Mo(s)": [2.2, 2.2], "O3–Mo(s)": [1.91]}, "own_bonds_Å": {"N1–N2": 1.29, "N2–O3": 1.67}, "bader_charge_e": -1.51, "bader_charges_e": {"N1": -0.69, "N2": -0.2, "O3": -0.61}, "work_function_eV": {"the_layer_alone": 5.94, "with_it": 6.36}, "wavenumbers_cm-1": "396i 185 249 362 410 427 595 639 1173", "to_the_nearest_spectators_Å": ["N2–O(l) 2.61", "N2–O(l) 3.02", "N1–O(l) 3.16"], "structure_Å": "N1 0.00 0.00 1.08; N2 -0.57 1.08 1.49; O3 0.63 2.21 1.76; Mo(s) 1.39 -0.80 -0.15; Mo(s) 0.69 1.87 -0.12; Mo(s) -1.34 -1.04 -0.15; Mo(s) -2.10 1.70 0.04; O(l) -1.72 3.39 1.10; O(l) -3.55 0.80 1.11; O(l) 2.66 -1.70 1.05"}}, "notes": ["On the clean face's lowest proposed path DFT found no saddle, as it only falls towards the products, so there is no top to compare."], "doubts": ["Some of these results are doubtful; see the notes after them."], "notes_on_the_results": {"doubts": ["In rev-vdW-DF2 3 of 7 starts of N2O* didn't stay as they were. The lowest of those became N2* + O*, 2.54 eV below the given state, which may be short-lived.", "On PET-MAD 8 of 56 starts of N2O* broke up, so it may split where it reaches the slab, as most of those starts put it in a ready hole in the layer. Its state is only the lowest that stayed whole."]}, "run_times": ["a search for a fragment's layers with the learned potential PET-MAD (89 atoms): 1,288 s on 16 vCPUs (AMD EPYC).", "anneals by molecular dynamics, and relaxations with a learned potential, and not DFT (76 atoms): 125 s on one shared H100.", "relaxations with a learned potential, and not DFT (76 atoms): 2 s on one shared H100.", "rev-vdW-DF2 relaxation of a slab in our DFT code, 5 runs (76 atoms): 40 to 88 s each on 16 vCPUs (AMD EPYC).", "rev-vdW-DF2 single point on a slab in our DFT code, with a search for lower electronic states, 3 runs (76 to 79 atoms): 17 to 845 s each on 16 vCPUs (AMD EPYC, Intel Xeon).", "a search for a fragment's poses with the learned potential PET-MAD (67 atoms): 565 s on 16 vCPUs (AMD EPYC).", "a search for a step's saddles with the learned potential PET-MAD, 2 runs (67 to 79 atoms): 961 to 1,563 s each on 16 vCPUs (AMD EPYC).", "a search for a fragment's poses among spectators with the learned potential PET-MAD (79 atoms): 399 s on 16 vCPUs (Intel Xeon).", "rev-vdW-DF2 search for a saddle and its ends in our DFT code, with the learned potential PET-MAD choosing the steps (79 atoms): 769 s on 16 vCPUs (Intel Xeon).", "r²SCAN+rVV10 single point on a slab in our DFT code, with a search for lower electronic states, 2 runs (76 to 79 atoms): 117 to 179 s each on 16 vCPUs (AMD EPYC).", "optB88-vdW single point on a slab in our DFT code, with a search for lower electronic states, 2 runs (76 to 79 atoms): 35 to 53 s each on 16 vCPUs (AMD EPYC).", "RPBE single point on a slab in our DFT code, with a search for lower electronic states, 2 runs (76 to 79 atoms): 31 to 70 s each on 16 vCPUs (AMD EPYC, Intel Xeon).", "rev-vdW-DF2 force constants of an adsorbate by finite differences in our DFT code (79 atoms): 232 s on 16 vCPUs (AMD EPYC)."]}